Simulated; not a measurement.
{"formula": "HfFe6Ga6", "space_group": "Immm", "property": "surface energy and work function", "of": {"face": "(0 1 0)", "terminations": ["HfGa4, with Ga at 1.43 Å beneath it as cut", "Ga, with 6 Fe at 0.69 Å beneath it as cut"]}, "method": {"name": "r²SCAN on a slab", "program": "dft", "known_error": "In our r²SCAN tests on four faces of Fe and Ni, work functions were 0.25 to 1.0 eV too low, and Fe's mean surface energy matched measurement; other magnets' are untested."}, "notes": ["The slab was started in the crystal's magnetic order, and no other was tried at the face.", "The surface stress is rough: in our test on one face of a metal, it went from 0.8 to 1.9 N/m with the mesh and the thickness.", "The moments are sizes, for each element's outermost atoms, however deep those lie. Each is within a sphere whose radius is about 0.4 of its atom's shortest bond, so a change in that bond at the face changes the value by that alone.", "The cut breaks 28.2 Fe–Ga (2.52 to 2.57 Å), 16.4 Ga–Ga (2.85 to 3.17 Å), 14.1 Hf–Fe (3.22 to 3.25 Å) and 2.3 Hf–Ga (2.80 Å) bonds per nm², for the two new faces together.", "The slab's two sides differ, so its energy and stress are their means, and any pair of numbers is in the order of the terminations.", "The slab is bare and stoichiometric. A learned potential (PET-OMat) chose its cut and starting positions, from which r²SCAN relaxed it, with its middle held. A reconstruction may have been missed, and no other thickness was tried.", "The values leave out spin–orbit coupling.", "The remaining notes are on the crystal's structure and ground state.", "r²SCAN can give a metal moments that are too large, or that the real one lacks, and can choose the wrong order."], "values": {"mean_surface_energy_J_per_m2": 1.74, "work_function_eV": [4.73, 4.72], "mean_tensile_surface_stress_averaged_over_directions_N_per_m": 2.5, "outer_atoms_move_out_from_slab_middle_A": [{"Ga": 0.08, "Hf": -0.29}, {"Ga": 0.09}], "moment_within_spheres_of_topmost_atoms_μB": [{"Fe": 2.49}, {"Fe": 2.73}], "their_moment_within_spheres_in_the_crystal_μB": [{"Fe": 2.53}, {"Fe": 2.53}]}, "structure": {"cell": {"a": 4.982, "b": 8.441, "c": 8.554}, "sites": [["Hf", "2a", 0, 0, 0], ["Fe", "4h", 0, 0.2584, 0.5], ["Fe", "8k", 0.25, 0.25, 0.25], ["Ga", "4g", 0, 0.3312, 0], ["Ga", "4i", 0, 0, 0.3424], ["Ga", "4j", 0.5, 0, 0.1792]], "relaxed_in": "r²SCAN", "starting_structure": "a calculated one from the Materials Project", "slab": {"atoms": 39, "thickness_A": 12.7, "surface_cell": {"a": 4.98, "b": 8.55, "gamma": 90.0}}}, "ground_state": {"method": "r²SCAN", "program": "dft", "energy_above_hull_meV_per_atom": 0, "magnetic_order": "ferromagnetic"}, "run_times": {"this_property": ["The learned potential PET-OMat, first guess at the structure, which DFT may not use (13 atoms): 7 s on 4 vCPUs (Intel Xeon).", "The learned potential PET-OMat, screening and relaxations of candidate slabs, 3 runs (at most 96 atoms): from 1.9 min (1 face) to 4.5 min (12 faces) on 16 vCPUs (AMD EPYC), summing to 8.6 min.", "r²SCAN relaxation in a fixed cell, 4 runs (spin-polarised, cell with vacuum): from 1.7 min (26 atoms, 64 k-points, 4 steps) to 2.9 min (52 atoms, 24 k-points, 5 steps) on 16 vCPUs (AMD EPYC), summing to 9.9 min.", "r²SCAN single point, 8 runs (spin-polarised): from 53 s (13 atoms, 11×11×11 k-mesh) to 3.5 min (39 atoms, 81 k-points, cell with vacuum) on 16 vCPUs (AMD EPYC), summing to 18 min.", "Together these used 9.7 vCPU-hours.", "These runs were for 4 cuts of its faces together."]}}